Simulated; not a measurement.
{"material": "amorphous Si₀.₈Ga₀.₂O₁.₉ on GaP", "family": "amorphous insulators on silicon, germanium and other cubic channels", "design": {"channel": "GaP", "host": "Si", "guest": "Ga", "share": 0.2, "nitrogen": 0}, "what": "one cell of amorphous Si₀.₈Ga₀.₂O₁.₉", "formula": "Ga8O76Si32", "method": "Quenched from the melt with the learned potential PET-MAD, which also gave the vibrations, and relaxed with its cell in r²SCAN (our DFT code). The gap with vibrations is from one snapshot, so its difference from the gap at rest is noisy. A gap is at Γ. It passes over one filled level for every 20 anions, and up to as many empty ones that are spread over fewer than ten atoms. The optical permittivity is from r²SCAN in VASP.", "check_against_measurements": {"summary": "This method failed its check, against internal photoemission from one group on 12 channels and photoemission from seven groups on silicon. Between channels, a change in the insulator's conduction edge over the channel's valence edge was 0.68 eV off (root mean square), where 0.5 was allowed and predicting no change gives 0.70. A change of insulator was 0.69 eV off for electrons, against 0.64, and 0.87 for holes, against 0.92. Without silica, both were about twice as far off as predicting no change. Against internal photoemission, the conduction edges of insulators other than silica lay 0.5 eV too low on silicon, on average, and 0.5 eV too high on germanium. Barriers for holes were 0.7 eV too high on average, and Al₂O₃'s and HfO₂'s on silicon 0.9 to 2.3 eV too high. Nine of the alloy channels weren't compared, SiGe among them. The channel's gap, which the barrier for electrons subtracts, is unchecked, as are the density, the permittivity and the bonds.", "properties": {}}, "caveats": ["By our own rule, a cell is partly crystallised if its cations' strongest Bragg peak is over half a perfect crystal's. Glassy ones have 0.15 to 0.4 of it, and some lie between.", "The hybrid's gaps of these glasses can miss those of real films by about 2 eV either way. Silica's is 9.9 eV against a measured 8.9 (Afanas'ev and Stesmans, 2000)."], "quench_ps": 13.8, "partly_crystallised": false, "density_g_cm3": 2.515, "optical_permittivity_zz": 2.216, "gap_ev": {"r2scan": 3.903, "hse06": 5.142, "dielectric_dependent_pbe0": 8.076, "dielectric_dependent_pbe0_with_vibrations": 7.857}, "cations": {"Ga": {"anions_around": 4.125, "median_bond_angstrom": 1.835}, "Si": {"anions_around": 4.0, "median_bond_angstrom": 1.619}}, "largest_force_left_ev_angstrom": 0.045, "structure_from_learned_potential": {"lattice_angstrom": [[12.048, 0.0, 0.0], [0.0, 12.048, 0.0], [0.0, 0.0, 12.048]], "sites_fractional": [["O", 0.4972, 0.5125, 0.0991], ["O", 0.173, 0.5771, 0.6371], ["O", 0.0523, 0.4153, 0.5785], ["O", 0.43, 0.601, 0.2923], ["Si", 0.4427, 0.595, 0.4253], ["O", 0.4632, 0.1169, 0.6656], ["O", 0.2406, 0.886, 0.7866], ["Si", 0.9235, 0.1205, 0.4203], ["Si", 0.9643, 0.2211, 0.9779], ["Si", 0.7167, 0.5772, 0.2136], ["O", 0.8532, 0.9383, 0.9355], ["Ga", 0.6498, 0.6519, 0.5742], ["Si", 0.2113, 0.9076, 0.1031], ["O", 0.2514, 0.9805, 0.9947], ["Si", 0.5746, 0.2369, 0.9537], ["O", 0.0188, 0.5672, 0.2271], ["Si", 0.9605, 0.3642, 0.4974], ["Si", 0.7754, 0.6002, 0.966], ["Si", 0.2008, 0.9854, 0.8716], ["Si", 0.9394, 0.567, 0.3338], ["O", 0.9401, 0.44, 0.389], ["O", 0.7851, 0.6962, 0.5257], ["O", 0.8778, 0.205, 0.0814], ["O", 0.6333, 0.3237, 0.4488], ["Si", 0.9149, 0.6955, 0.541], ["Si", 0.0549, 0.5228, 0.6629], ["O", 0.5373, 0.6745, 0.4737], ["O", 0.6586, 0.9218, 0.3204], ["O", 0.4837, 0.2944, 0.22], ["O", 0.2868, 0.2786, 0.1075], ["O", 0.0687, 0.9682, 0.8856], ["Ga", 0.3015, 0.1255, 0.6815], ["O", 0.8538, 0.3337, 0.5685], ["O", 0.511, 0.3267, 0.6268], ["O", 0.7229, 0.8614, 0.1], ["O", 0.1692, 0.7886, 0.0709], ["Si", 0.3825, 0.6403, 0.8249], ["Si", 0.4016, 0.218, 0.1379], ["O", 0.3205, 0.6208, 0.4773], ["O", 0.9439, 0.0359, 0.5214], ["O", 0.5366, 0.9671, 0.1481], ["O", 0.4669, 0.1958, 0.0222], ["O", 0.9789, 0.6545, 0.4279], ["O", 0.3784, 0.1054, 0.2044], ["O", 0.1665, 0.0489, 0.3894], ["Si", 0.6653, 0.9459, 0.1854], ["O", 0.1391, 0.1903, 0.2373], ["O", 0.6826, 0.1673, 0.991], ["O", 0.2181, 0.5608, 0.1251], ["O", 0.2726, 0.6598, 0.8953], ["O", 0.2427, 0.2162, 0.5818], ["O", 0.1195, 0.9771, 0.1763], ["Si", 0.154, 0.2661, 0.1275], ["Si", 0.7618, 0.845, 0.9708], ["O", 0.5971, 0.3661, 0.991], ["O", 0.6737, 0.177, 0.6447], ["Si", 0.5625, 0.9837, 0.395], ["O", 0.1194, 0.9677, 0.6227], ["O", 0.321, 0.8996, 0.1795], ["O", 0.0962, 0.3818, 0.1534], ["O", 0.7404, 0.0571, 0.1739], ["Ga", 0.7424, 0.2444, 0.5302], ["Si", 0.0951, 0.5152, 0.1286], ["O", 0.8557, 0.5269, 0.8883], ["Ga", 0.2701, 0.6774, 0.0453], ["O", 0.8007, 0.1659, 0.4141], ["O", 0.969, 0.0725, 0.3048], ["O", 0.4126, 0.7074, 0.0974], ["O", 0.2281, 0.7806, 0.5867], ["O", 0.9336, 0.1326, 0.882], ["O", 0.5138, 0.9136, 0.7401], ["O", 0.0901, 0.204, 0.0256], ["O", 0.4655, 0.4636, 0.4579], ["O", 0.6342, 0.734, 0.6991], ["Si", 0.7515, 0.1715, 0.108], ["Si", 0.2735, 0.6529, 0.5971], ["Si", 0.4765, 0.9788, 0.6339], ["Si", 0.42, 0.9773, 0.2157], ["O", 0.2412, 0.1008, 0.8127], ["O", 0.3678, 0.6504, 0.6905], ["Ga", 0.1544, 0.1628, 0.4812], ["Si", 0.9421, 0.0007, 0.8581], ["O", 0.6161, 0.668, 0.1969], ["Ga", 0.587, 0.3933, 0.1479], ["O", 0.5525, 0.9559, 0.5278], ["Si", 0.9763, 0.4722, 0.9034], ["O", 0.8156, 0.6067, 0.2981], ["O", 0.4434, 0.9478, 0.3447], ["O", 0.6529, 0.5979, 0.9159], ["Ga", 0.539, 0.5102, 0.9468], ["Si", 0.5575, 0.2194, 0.6905], ["O", 0.5522, 0.2326, 0.8228], ["Si", 0.4859, 0.6301, 0.1742], ["O", 0.4739, 0.7359, 0.8552], ["O", 0.9227, 0.9732, 0.7271], ["O", 0.6444, 0.4983, 0.5887], ["O", 0.6576, 0.8529, 0.8873], ["O", 0.047, 0.4833, 0.79], ["O", 0.9552, 0.3416, 0.9253], ["O", 0.7721, 0.5507, 0.0924], ["Si", 0.5745, 0.7998, 0.7949], ["O", 0.822, 0.7262, 0.9656], ["O", 0.6903, 0.2621, 0.1898], ["O", 0.0356, 0.5301, 0.008], ["Si", 0.9837, 0.9438, 0.6116], ["Si", 0.1009, 0.0665, 0.2715], ["Ga", 0.6043, 0.2429, 0.3182], ["O", 0.573, 0.1159, 0.3851], ["O", 0.3366, 0.9737, 0.6145], ["O", 0.0126, 0.2318, 0.456], ["Si", 0.5626, 0.4124, 0.5325], ["O", 0.956, 0.6096, 0.6377], ["O", 0.4324, 0.5165, 0.8477], ["O", 0.6581, 0.4645, 0.2578], ["O", 0.963, 0.8198, 0.5716], ["Si", 0.228, 0.8924, 0.654]]}, "structure_after_r2scan": {"lattice_angstrom": [[12.167, -0.177, 0.244], [-0.177, 12.214, -0.078], [0.244, -0.078, 11.881]], "sites_fractional": [["O", 0.5102, 0.5205, 0.0882], ["O", 0.1981, 0.5519, 0.6214], ["O", 0.0436, 0.4189, 0.5691], ["O", 0.4455, 0.5868, 0.2898], ["Si", 0.4608, 0.5905, 0.4236], ["O", 0.4513, 0.1118, 0.6702], ["O", 0.2277, 0.8781, 0.7989], ["Si", 0.9206, 0.1195, 0.4266], ["Si", 0.9582, 0.2351, 0.9673], ["Si", 0.7231, 0.5815, 0.2102], ["O", 0.8427, 0.9548, 0.9391], ["Ga", 0.6586, 0.6405, 0.5779], ["Si", 0.2067, 0.8992, 0.1117], ["O", 0.2384, 0.9774, 0.0034], ["Si", 0.5718, 0.2376, 0.9533], ["O", 0.0179, 0.5668, 0.2181], ["Si", 0.9528, 0.3665, 0.4898], ["Si", 0.7908, 0.6119, 0.9594], ["Si", 0.1903, 0.9816, 0.8807], ["Si", 0.9391, 0.5673, 0.3292], ["O", 0.9352, 0.442, 0.382], ["O", 0.8037, 0.6634, 0.548], ["O", 0.8703, 0.215, 0.0738], ["O", 0.6291, 0.3271, 0.4484], ["Si", 0.93, 0.6921, 0.5433], ["Si", 0.0717, 0.5215, 0.6539], ["O", 0.5671, 0.6586, 0.4609], ["O", 0.6456, 0.9316, 0.3176], ["O", 0.4741, 0.3054, 0.2225], ["O", 0.2815, 0.2768, 0.1062], ["O", 0.0579, 0.9716, 0.8946], ["Ga", 0.2901, 0.1159, 0.6821], ["O", 0.8429, 0.3372, 0.5607], ["O", 0.4968, 0.3187, 0.6269], ["O", 0.7025, 0.8701, 0.0945], ["O", 0.1795, 0.7772, 0.0774], ["Si", 0.3959, 0.6328, 0.8282], ["Si", 0.3933, 0.2237, 0.1431], ["O", 0.3469, 0.6385, 0.4772], ["O", 0.9757, 0.0504, 0.5303], ["O", 0.5268, 0.9839, 0.1507], ["O", 0.466, 0.1982, 0.0295], ["O", 0.9851, 0.654, 0.4218], ["O", 0.3695, 0.115, 0.2149], ["O", 0.1622, 0.0538, 0.3814], ["Si", 0.6529, 0.9579, 0.1822], ["O", 0.1215, 0.1724, 0.2125], ["O", 0.6783, 0.1702, 0.9844], ["O", 0.227, 0.5559, 0.1364], ["O", 0.2884, 0.6445, 0.9067], ["O", 0.2215, 0.1982, 0.5891], ["O", 0.1064, 0.9551, 0.1852], ["Si", 0.1477, 0.2663, 0.1224], ["Si", 0.7537, 0.8558, 0.9669], ["O", 0.5997, 0.366, 0.9865], ["O", 0.6601, 0.1781, 0.6431], ["Si", 0.553, 0.9939, 0.3966], ["O", 0.1225, 0.9522, 0.6274], ["O", 0.3148, 0.9076, 0.1858], ["O", 0.102, 0.379, 0.172], ["O", 0.7344, 0.0646, 0.1677], ["Ga", 0.7324, 0.2448, 0.5272], ["Si", 0.1054, 0.507, 0.1327], ["O", 0.8908, 0.5572, 0.8892], ["Ga", 0.283, 0.6725, 0.0575], ["O", 0.7946, 0.1419, 0.4348], ["O", 0.9606, 0.0626, 0.3109], ["O", 0.4213, 0.7113, 0.1098], ["O", 0.2248, 0.7649, 0.6017], ["O", 0.9364, 0.1409, 0.8728], ["O", 0.5063, 0.9112, 0.7437], ["O", 0.0839, 0.231, 0.009], ["O", 0.4638, 0.4619, 0.4653], ["O", 0.6306, 0.7437, 0.6851], ["Si", 0.7441, 0.178, 0.1021], ["Si", 0.2876, 0.648, 0.5989], ["Si", 0.469, 0.9763, 0.6395], ["Si", 0.4098, 0.9893, 0.2226], ["O", 0.2369, 0.0925, 0.8197], ["O", 0.3758, 0.651, 0.6949], ["Ga", 0.1283, 0.1451, 0.4938], ["Si", 0.9385, 0.0089, 0.8597], ["O", 0.6264, 0.6707, 0.1947], ["Ga", 0.5837, 0.3988, 0.1444], ["O", 0.5465, 0.9614, 0.5295], ["Si", 0.9903, 0.4754, 0.8989], ["O", 0.8181, 0.6079, 0.298], ["O", 0.4327, 0.9599, 0.3518], ["O", 0.6784, 0.5865, 0.8977], ["Ga", 0.5579, 0.5086, 0.9341], ["Si", 0.5441, 0.2163, 0.6909], ["O", 0.5407, 0.2312, 0.8246], ["Si", 0.4981, 0.6316, 0.1722], ["O", 0.4861, 0.7292, 0.8602], ["O", 0.9235, 0.9716, 0.7286], ["O", 0.6333, 0.4917, 0.6044], ["O", 0.6595, 0.8601, 0.8763], ["O", 0.0621, 0.4804, 0.7818], ["O", 0.9386, 0.3517, 0.9128], ["O", 0.7829, 0.5626, 0.0863], ["Si", 0.5748, 0.8038, 0.7893], ["O", 0.817, 0.7425, 0.962], ["O", 0.6785, 0.2648, 0.186], ["O", 0.0619, 0.5078, 0.005], ["Si", 0.9889, 0.9418, 0.6127], ["Si", 0.0908, 0.057, 0.2688], ["Ga", 0.5881, 0.2509, 0.3168], ["O", 0.5669, 0.1246, 0.3869], ["O", 0.3324, 0.9613, 0.622], ["O", 0.0022, 0.2359, 0.4494], ["Si", 0.5553, 0.4091, 0.5394], ["O", 0.9959, 0.6263, 0.6374], ["O", 0.4506, 0.5136, 0.8396], ["O", 0.6618, 0.4681, 0.2498], ["O", 0.9554, 0.8257, 0.5606], ["Si", 0.2249, 0.8791, 0.6642]]}, "run_times": ["r²SCAN and HSE06 on the channel's crystal in our DFT code (8 atoms): 15 s on 16 vCPUs (AMD EPYC).", "melt, quench and vibrations of the glass with PET-MAD, 6 runs (116 atoms): 928 to 2,333 s each on 4 vCPUs (AMD EPYC, Intel Xeon).", "r²SCAN relaxation of the glass in our DFT code, 6 runs (116 atoms): 116 to 770 s each on 16 vCPUs (AMD EPYC, Intel Xeon).", "levels of the glass in our DFT code, once with HSE06 and twice with dielectric-dependent PBE0, 6 runs (116 atoms): 387 to 1,150 s each on 16 vCPUs (AMD EPYC, Intel Xeon).", "melt and quench of the insulator on the channel with PET-MAD, 10 runs (245 atoms): 624 to 1,297 s each on 16 vCPUs (AMD EPYC, Intel Xeon).", "r²SCAN relaxation of the stack in our DFT code, 10 runs (245 atoms): 139 to 278 s each on 16 vCPUs (AMD EPYC)."]}